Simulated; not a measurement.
{"formula": "Mg2SnS4", "space_group": "Pnma", "property": "point defect", "of": {"defect": "Sn on S's site", "site": ["S", "8d", 0.1683, 0.5041, 0.2428]}, "method": {"name": "DD-RSH-CAM supercell at one k-point, with the atoms held where r²SCAN left them after a search in PBEsol, and corrected for its size", "program": "VASP 6.6.1, with our DFT code for the band gap and the permittivities, and pydefect 0.10.1 for the correction"}, "notes": ["The remaining notes are on the crystal's structure and ground state.", "The gap in r²SCAN is typically 20 to 30% too narrow, by our tests."], "caution": "Some of these results are doubtful; see the notes after them.", "values": {"host_band_gap_eV": 3.89, "stable_charges": null, "transition_levels": [{"charges": "+4/+3", "above_valence_band_eV": 0.49, "below_conduction_band_eV": 3.4}, {"charges": "+3/+2", "above_valence_band_eV": 1.16, "below_conduction_band_eV": 2.73}, {"charges": "+2/+1", "above_valence_band_eV": 2.47, "below_conduction_band_eV": 1.41}, {"charges": "+1/0", "above_valence_band_eV": 2.5, "below_conduction_band_eV": 1.38}, {"charges": "0/-2", "above_valence_band_eV": null, "below_conduction_band_eV": null}]}, "structure": {"cell": {"a": 13.011, "b": 7.541, "c": 6.242}, "sites": [["Mg", "4a", 0, 0, 0], ["Mg", "4c", 0.2306, 0.25, 0.4987], ["Sn", "4c", 0.41, 0.25, 0.9247], ["S", "4c", 0.0752, 0.25, 0.7511], ["S", "4c", 0.4078, 0.25, 0.3036], ["S", "8d", 0.1683, 0.5041, 0.2428]], "relaxed_in": "r²SCAN", "starting_structure": "a calculated one from the Materials Project"}, "ground_state": {"method": "r²SCAN", "program": "our DFT code", "energy_above_hull_meV_per_atom": 10, "magnetic_order": "none"}, "notes_on_the_results": {"notes": ["Charges from +4 to −2 were calculated, in a supercell of 56 atoms whose images lie 9.8 Å apart. There, at one mean-value k-point, away from Γ, VASP relaxed 24 defect structures with PBEsol, and then, with r²SCAN, the best at each charge that the defect held. A relaxation stops, often at its first step in the second functional, once it is predicted to gain under 4 meV more in the first or 8 meV in the second, and that gain is counted. One that runs out of steps may have up to 50 meV left. The size correction (after Kumagai and Oba) uses a static permittivity of 9.5 to 10.8 by axis. Of three sites it is on the one that is lowest at a charge of −2, by 0.50 and 2.00 eV in PBEsol. Its other charges were started only there, and on another site its levels may differ.", "VASP then ran DD-RSH-CAM on eight of the defect's structures and on the perfect cell, with the atoms held. Those are the states that were stable in r²SCAN or might become so, and the hybrid hasn't tested any other charge. The valence-band top is the perfect cell's highest level, moved by r²SCAN's step from its k-point to the true top, and the gap of 3.9 eV is DD-RSH-CAM's by our DFT code. These values leave out spin–orbit coupling, which hardly changes the ground state's gap. DD-RSH-CAM's share of exact exchange falls from 100% at short range to 20% at long range, which is the inverse of the crystal's electronic permittivity, and is half way between at 0.4 Å.", "The study in r²SCAN has these doubts. At a charge of +1 the electron is loosely trapped. In our tests such ones came out up to 1.1 eV deeper than in HSE06, so that charge's energy and levels aren't settled. At a charge of −2, but for the move of the conduction-band bottom to HSE06's, electrons are bound hardly more deeply than in the perfect crystal, if at all, and may lie on the host. So that charge isn't counted. That charge may be the lowest in mid-gap, so the energy there isn't settled. Whether a charge more negative than 0 is stable isn't known, since that turns on an energy that this method can't give. The hybrid ran only on its structures, so a level beside a charge of −2 isn't settled here either.", "As the Fermi level rises through the gap, the defect's charge seems to go from +4 to +3, then +2, then +1, then 0, then −2. (+4/+3) lies 0.49 eV above the valence-band top and 3.40 eV below the conduction-band bottom. (+3/+2) lies 1.16 eV above the valence-band top and 2.73 eV below the conduction-band bottom. (+2/+1) lies 2.47 eV above the valence-band top and 1.41 eV below the conduction-band bottom. (+1/0) lies 2.50 eV above the valence-band top and 1.38 eV below the conduction-band bottom. (0/−2) isn't settled, and came out 3.15 eV above the valence-band top and 0.73 eV below the conduction-band bottom. It takes more than one electron at once (negative U), and there the charge −1 lies 0.19 eV higher.", "Counting from the valence-band top, the study from r²SCAN's energies, in HSE06's gap of 3.2 eV, has (+3/+2) at 0.76 eV; (+2/+1) at 1.63 eV; (+1/0) unsettled at 2.51 eV; (0/−2) at 2.70 eV. That puts (+3/+2) 2.48 eV, (+2/+1) 1.61 eV and (0/−2) 0.54 eV below HSE06's conduction-band bottom. That study's energy at a charge of +1 isn't plain r²SCAN's, whose self-interaction tends to spread a carrier. The trapped electron's energy is taken from its orbital, as calculated in the same structure without that carrier. Not all of that study's levels are settled.", "At a charge of −2, it has 3 S at 2.59 to 2.92 Å, 1 Sn at 3.00 Å and 1 Mg at 3.13 Å, where S had 1 Sn at 2.40 Å and 3 Mg at 2.62 to 2.74 Å (of which 2 Mg are now 3.37 to 3.59 Å away), and lies 0.9 Å off the site, and one Mg atom has moved 1.6 Å away from the defect's site. At a charge of 0, it has 4 S at 2.61 to 2.94 Å, where S had 1 Sn at 2.40 Å and 3 Mg at 2.62 to 2.74 Å (of which 3 Mg are now 3.31 to 3.43 Å away and 1 Sn is now 3.38 Å away), and lies 1.5 Å off the site, and one Mg atom has moved 1.3 Å away from the defect's site. At a charge of +1, with one unpaired electron and 68% of the atoms' spin on one Sn and two S, it has 4 S at 2.60 to 3.14 Å, where S had 1 Sn at 2.40 Å and 3 Mg at 2.62 to 2.74 Å (of which 3 Mg are now 3.40 to 3.47 Å away and 1 Sn is now 3.39 Å away), and lies 1.6 Å off the site, and one Mg atom has moved 1.3 Å away from the defect's site. At a charge of +2, it has 3 S at 2.57 to 2.80 Å, where S had 1 Sn at 2.40 Å and 3 Mg at 2.62 to 2.74 Å (of which 3 Mg are now 3.48 to 3.63 Å away and 1 Sn is now 3.46 Å away), and lies 1.6 Å off the site, and one Mg atom has moved 1.4 Å away from the defect's site. At a charge of +3, with one unpaired electron and 37% of the atoms' spin on one Sn, it has 3 S at 2.52 to 2.65 Å, where S had 1 Sn at 2.40 Å and 3 Mg at 2.62 to 2.74 Å (of which 3 Mg are now 3.37 to 3.87 Å away and 1 Sn is now 3.46 Å away), and lies 1.6 Å off the site, and one Mg atom has moved 2.0 Å away from the defect's site.", "With self-interaction taken out, the study in r²SCAN traps an electron 1.61 eV from the conduction-band bottom, at a charge of +1. Methods can differ by half an eV or more on such a carrier, even on one structure.", "No charge more positive than +4 was calculated, though it may reach one, so a level may be missing. Only the nearest neighbours are listed, so longer bonds may be left out.", "The charge +1 is stable by only 0.01 eV, which is within this method's error, so it may not be stable at all."], "on_the_method": {"known_error": "This sort of defect wasn't checked systematically, but donors' levels deeper than 0.1 eV were 0.4 eV from measured ones on average, and anion vacancies' 0.2 eV."}}, "run_times": {"this_property": ["Our DFT code, r²SCAN DFPT permittivity and Born charges with their ground state (28 atoms, 24 k-points, further k-points of its own for the field's response): 74 s on 16 vCPUs (AMD EPYC).", "Our DFT code, RPA@r²SCAN dielectric matrix at one q-point with its ground state (28 atoms, 2 k-points, 2,555 empty bands, 100 eV screening cutoff): 3.7 min on 16 vCPUs (Intel Xeon).", "Our DFT code, DD-RSH-CAM single point (28 atoms, 18 k-points): 2.1 min on 32 vCPUs (Intel Xeon).", "Our DFT code, r²SCAN single point (28 atoms, 18 k-points): 11 s on 4 vCPUs (AMD EPYC).", "Our DFT code, HSE06 single point (28 atoms, 18 k-points): 98 s on 32 vCPUs (Intel Xeon).", "Our DFT code, r²SCAN single point with band energies (28 atoms, 32 k-points, bands at 4 k-points): 16 s on 4 vCPUs (AMD EPYC).", "Our DFT code, r²SCAN DFPT Γ-point phonons, permittivity and Born charges with their ground state (28 atoms, 24 k-points, further k-points of its own for the field's response): 2.8 min on 16 vCPUs (AMD EPYC).", "pydefect, finite-size charge corrections, 36 runs: 2 to 3 s each on 4 vCPUs, summing to 79 s.", "Its runs, timed or not, include those on the perfect crystal, and the semilocal search for the defect's structures."]}}